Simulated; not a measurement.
{"formula": "Y5Te4S", "space_group": "I4/mmm", "property": "orbital make-up of the electronic states", "method": {"name": "r²SCAN+rVV10, with Löwdin's projections of the states", "program": "our DFT code", "known_error": "In our tests on 61 crystals, our DFT code and VASP agreed within 0.05 eV on a centre and 1 point on a share nine times in ten, but another choice of orbitals often changes a share by 10 to 60% of itself, and typically moves a centre by 0.1 eV, or by 0.3 for an early metal's d and 0.7 for a metal's p."}, "notes": ["Our DFT code projects the states on free atoms' orbitals, made orthogonal by Löwdin's method, and our own script averages over energy, so counts and shares are approximate.", "A shell's centre is the mean energy of the middle 80% of its filled states, over all its element's atoms, and its marks are the means around their 10% and 90% points. Its count includes its share of the bonds, so a formally empty shell has one too.", "Energies are from the Fermi level, and states are counted down to −17 eV. A shell may have gaps between its marks, so its centre is a mean and needn't be a level. Weight in a distant band can pull a mark far out, and the centre too.", "Densities of states are of both spins, and are converged to about 5%, except beside narrow peaks and in dips. Those at the Fermi level are averaged over about 0.1 eV, so beside a steep edge they take in its tail.", "The rest of the states lies in shells that aren't named, such as most elements' outer s, or in no orbital, as between the atoms. Most metals' empty p shells aren't projected on, so their neighbours' counts and shares take in part of that weight.", "The d shell of Y is wide enough to take in part of the neighbours' states, so its weight in the filled states and at the Fermi level can be too high.", "These states are calculated without spin–orbit coupling, which would split Te 5p."], "values": {"filled_shells": {"Y 4d": {"electrons_per_atom": 2.2, "centre_eV": -3.18, "lower_mark_eV": null, "upper_mark_eV": -0.3}, "Te 5s": {"electrons_per_atom": 1.6, "centre_eV": -12.59, "lower_mark_eV": -13.1, "upper_mark_eV": -11.8}, "Te 5p": {"electrons_per_atom": 4.5, "centre_eV": -4.26, "lower_mark_eV": -5.6, "upper_mark_eV": -3.1}, "S 3p": {"electrons_per_atom": 4.6, "centre_eV": -5.48, "lower_mark_eV": -6.2, "upper_mark_eV": -4.7}}, "states_at_the_fermi_level_per_eV_per_atom": 0.4, "mean_states_per_eV_per_atom_in_ranges_from_the_fermi_level": {"−1.5 to 0 eV": 0.33, "−0.3 to 0 eV": 0.42, "0 to 0.3 eV": 0.48, "0 to 1.5 eV": 0.73}, "shares_at_the_fermi_level_percent": {"Y 4d": 80, "Te 5p": 9, "S 3p": 1, "Te 5s": 1, "the rest": 9}, "states_at_the_fermi_level_per_eV_per_atom_of_its_element": {"Y 4d": 0.64, "Te 5s": 0.007, "Te 5p": 0.089, "S 3p": 0.041}}, "structure": {"cell": {"a": 4.188, "c": 31.279}, "sites": [["Y", "2a", 0, 0, 0], ["Y", "4e", 0, 0, 0.2123], ["Y", "4e", 0, 0, 0.4164], ["Te", "4e", 0, 0, 0.1015], ["Te", "4e", 0, 0, 0.3111], ["S", "2b", 0, 0, 0.5]], "relaxed_in": "r²SCAN+rVV10", "starting_structure": "a calculated one from the Alexandria database"}, "ground_state": {"method": "r²SCAN+rVV10", "program": "our DFT code", "energy_above_hull_meV_per_atom": 66, "magnetic_order": "none"}, "notes_on_the_results": {"notes": ["Part of Y 4d lies far down, among the s bands, which pull its lower mark down to −9.1 eV, so that isn't given as a value.", "Within 1.5 eV of the Fermi level the density of states, per eV and atom and averaged over about 0.1 eV, is highest (1.12) at +0.90 eV. Within 1.5 eV of the Fermi level it is lowest (0.11) at the lower end of that range."]}, "run_times": {"this_property": ["Our DFT code, r²SCAN+rVV10 single point with density of states (10 atoms, 9×9×9 k-mesh, 16×16×16 k-mesh for the density of states): 49 s on 16 vCPUs (AMD EPYC)."]}}